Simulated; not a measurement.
{"series": "Core levels after a step on bare monoclinic ZrO₂(-111): first HfL₄ dissociates at its bond to L; and in this step the fragment gives L to the face", "what_changes": "the ligand L", "about": "These values are gathered from the members' own records, and the series may have further members that aren't given here. A pair of members is compared in the methods that have both. The methods disagree on it if two put it in opposite orders, each by more than any stated margin, and it's otherwise too close to tell if one is within that margin. Signs are counted likewise. A percentage is null where the mean size is within the margin. Agreement between methods doesn't show that they're right.", "quantities": [{"quantity": "Hf 4f7/2 binding energy from the clean face's vacuum level, in eV", "methods_and_checks": ["Plane-wave PAW DFT in VASP 6.6.1, as the difference of total energies with and without a core hole, corrected on a surface for the hole's periodic images. Each functional takes the same structure, which r²SCAN+rVV10 in our DFT code relaxed, mostly from a learned potential's proposal. Each element's binding energies are tied to one measured line, so the functionals' agreement on their size shows little, and it's their changes between members that test them. The runs have a frozen core, and on our test molecules r²SCAN's 2p shifts of Al, Si, P and S were on average 6 to 7% larger than all-electron PySCF's, by up to 0.6 eV, and some metals' were off by as large a share or more. A small shift whose initial- and final-state parts nearly cancel can be off by a larger one. A member with unlike atoms of an element gives the sort that its note names. Unless the quantity names an element, that atom can be of another element from one member to the next, as the one that binds comes first. Outside metals each face has its own zero, its vacuum level, so a change of binding energy between faces includes that of their potentials, and spectra wouldn't show it as it stands. Members can differ in their site and coverage, and their own records have the known errors."], "members": [{"member": "Cl", "note": "4f7/2 of Hf in Cl2Hf, bonded to 2 Cl, and to 3 O of the surface; its sort is unchecked against measurements", "r²SCAN": 21.92, "HSE06": 21.96, "PBEsol": 21.58}, {"member": "NMe₂", "note": "4f7/2 of Hf in C4H12HfN2, bonded to 2 N, and to 3 O of the surface; its sort is unchecked against measurements", "r²SCAN": 21.75, "HSE06": 21.81, "PBEsol": 21.39}], "agreement": {"margin": 0.1, "all methods": {"on_each_member's_sign": {"agree": 2, "disagree": 0}, "on_each_pair's_order": {"agree": 1, "disagree": 0}}, "HSE06 against r²SCAN": {"on_each_member's_sign": {"agree": 2, "disagree": 0}, "on_each_pair's_order": {"agree": 1, "disagree": 0}, "mean_difference": 0.05, "mean_absolute_difference_as_percent_of_the_mean_size": 0.2, "mean_absolute_difference_in_changes_between_members_as_percent_of_their_mean_size": 11.8}, "PBEsol against r²SCAN": {"on_each_member's_sign": {"agree": 2, "disagree": 0}, "on_each_pair's_order": {"agree": 1, "disagree": 0}, "mean_difference": -0.35, "mean_absolute_difference_as_percent_of_the_mean_size": 1.6, "mean_absolute_difference_in_changes_between_members_as_percent_of_their_mean_size": 11.8}}}, {"quantity": "shift from the substrate's own line, of a surface atom that the species has changed, in eV", "methods_and_checks": ["Plane-wave PAW DFT in VASP 6.6.1, as the difference of total energies with and without a core hole, corrected on a surface for the hole's periodic images. Each functional takes the same structure, which r²SCAN+rVV10 in our DFT code relaxed, mostly from a learned potential's proposal. Each element's binding energies are tied to one measured line, so the functionals' agreement on their size shows little, and it's their changes between members that test them. The runs have a frozen core, and on our test molecules r²SCAN's 2p shifts of Al, Si, P and S were on average 6 to 7% larger than all-electron PySCF's, by up to 0.6 eV, and some metals' were off by as large a share or more. A small shift whose initial- and final-state parts nearly cancel can be off by a larger one. A member with unlike atoms of an element gives the sort that its note names. Unless the quantity names an element, that atom can be of another element from one member to the next, as the one that binds comes first. Outside metals each face has its own zero, its vacuum level, so a change of binding energy between faces includes that of their potentials, and spectra wouldn't show it as it stands. Members can differ in their site and coverage, and their own records have the known errors."], "members": [{"member": "Cl", "note": "3d5/2 of surface Zr bonded to 6 O, and to Cl of the species; its sort is unchecked against measurements", "r²SCAN": 0.18, "HSE06": 0.21, "PBEsol": 0.15}, {"member": "NMe₂", "note": "1s of surface O bonded to 3 Zr, and to Hf of the species; the mean of 1 at 0.41 and 1 at 0.85 in r²SCAN; its sort is unchecked against measurements", "r²SCAN": 0.63, "HSE06": 0.66, "PBEsol": 0.59}], "agreement": {"margin": 0.1, "all methods": {"on_each_member's_sign": {"agree": 2, "disagree": 0}, "on_each_pair's_order": {"agree": 1, "disagree": 0}}, "HSE06 against r²SCAN": {"on_each_member's_sign": {"agree": 2, "disagree": 0}, "on_each_pair's_order": {"agree": 1, "disagree": 0}, "mean_difference": 0.03, "mean_absolute_difference_as_percent_of_the_mean_size": 7.4, "mean_absolute_difference_in_changes_between_members_as_percent_of_their_mean_size": 0.0}, "PBEsol against r²SCAN": {"on_each_member's_sign": {"agree": 2, "disagree": 0}, "on_each_pair's_order": {"agree": 1, "disagree": 0}, "mean_difference": -0.035, "mean_absolute_difference_as_percent_of_the_mean_size": 8.6, "mean_absolute_difference_in_changes_between_members_as_percent_of_their_mean_size": 2.2}}}]}